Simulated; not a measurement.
{"formula": "Ti3Ag2In3", "space_group": "Immm", "property": "magnetic moments under pressure", "method": {"name": "r²SCAN, from cells of slightly less and more volume with the shape and atoms relaxed, at 0 K", "program": "dft", "known_error": "In our tests of r²SCAN on three strongly magnetic metals, the net moment's fall with pressure was within 12% of the measured one in two of them, but three times too small in YFe₂, and in 29 crystals whose d ln m/d ln V was 1 or more, another meta-GGA found no magnetic order in half, and typically differed by a factor of two in the rest."}, "notes": ["The remaining notes are on the crystal's structure and ground state.", "r²SCAN can give a metal moments that are too large, or that the real one lacks, and can choose the wrong order."], "values": {"log_moment_slope_with_log_volume": 3.2, "hydrostatic_bulk_modulus_GPa": 98.8}, "structure": {"cell": {"a": 4.254, "b": 4.354, "c": 16.097}, "sites": [["Ti", "2a", 0, 0, 0], ["Ti", "4j", 0.5, 0, 0.1246], ["Ag", "4i", 0, 0, 0.2481], ["In", "2c", 0.5, 0.5, 0], ["In", "4j", 0.5, 0, 0.3678]], "relaxed_in": "r²SCAN", "starting_structure": "a calculated one from the Alexandria database"}, "ground_state": {"method": "r²SCAN", "program": "dft", "energy_above_hull_meV_per_atom": 46, "magnetic_order": "antiferromagnetic"}, "notes_on_the_results": {"notes": ["With 2% less and more volume (steps of 0.02 in ln V), and the shape and atoms relaxed, in the same magnetic order, the pressure changes by +2.08 and −1.87 GPa, which is a bulk modulus of 98.8 GPa. Each 1% of volume changes a by 0.32%, b by 0.41% and c by 0.27%.", "The integral of the spin density's size, which is 0.30 μB per atom, changes by −6.40% when squeezed and by +6.41% when stretched, so d ln m/d ln V is 3.20."]}, "run_times": {"this_property": ["r²SCAN relaxation in a fixed cell, 7 runs (16 atoms, 288 k-points, spin-polarised): from 58 s to 2.9 min (both of those: 3 steps) on 16 vCPUs, summing to 12 min."]}}